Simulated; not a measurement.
{"formula": "Ti2CoRh", "space_group": "P4/mmm", "property": "Bader charges", "method": {"name": "r²SCAN, with Bader's analysis of the density", "program": "our DFT code", "known_error": "In our tests on over 100 crystals, our DFT code's and VASP's mean charges of an element differed by 0.01 e in the median, and by about 0.3 e at most, in perchlorates, where our DFT code's match a calculation with all the electrons."}, "notes": ["A Bader charge is not an oxidation state: in a salt it's usually smaller, and in an alloy it also counts how the atoms share the space.", "Our own script averages the atoms' charges, and gives any maximum of the density on a bond between two like atoms of a non-metal or metalloid to those atoms.", "Electrons between the atoms, as in an electride, count as an atom's unless the density has a maximum there.", "The remaining notes are on the crystal's structure and ground state.", "r²SCAN puts the magnetic metals Cr, Fe and Co too low in energy beside many of their compounds, so one that has been made can seem unstable, most of all where that element is among its competing phases.", "r²SCAN can give a metal moments that are too large, or that the real one lacks, and can choose the wrong order."], "structure": {"cell": {"a": 4.31, "c": 3.05}, "sites": [["Ti", "2e", 0, 0.5, 0.5], ["Co", "1a", 0, 0, 0], ["Rh", "1c", 0.5, 0.5, 0]], "relaxed_in": "r²SCAN", "starting_structure": "a calculated one from the Alexandria database"}, "values": {"mean_charges_e": {"Ti": 1.38, "Co": -1.0, "Rh": -1.76}, "mean_basin_volumes_Å3": {"Ti": 9.8, "Co": 16.3, "Rh": 20.8}}, "ground_state": {"method": "r²SCAN", "program": "our DFT code", "energy_above_hull_meV_per_atom": 14, "magnetic_order": "ferromagnetic"}, "run_times": {"this_property": ["Our DFT code, r²SCAN single point with Bader charges (4 atoms, 3,744 k-points, spin-polarised): 2.1 min on 4 vCPUs (Intel Xeon)."]}}